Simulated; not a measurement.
{"formula": "CoNi3P2", "space_group": "Ibam", "property": "magnetic ground state among collinear orders", "method": {"name": "r²SCAN", "program": "dft", "known_error": "On metals of V to Ni other than oxides and halides in our tests, it told rightly whether a magnet has a net moment or is an antiferromagnet in 82 of 96, made strong magnets' net moments 14% too large on average, and gave moments to 13 of 22 that have no magnetic order. Its competing phases and elements may have used any of our builds. Put on one zero, their energies agreed within 0.13 meV per atom in nine of ten, but about one magnetic run in fifty ended in another state."}, "notes": ["r²SCAN puts the magnetic metals Cr, Fe and Co too low in energy beside many of their compounds, so one that has been made can seem unstable, most of all where that element is among its competing phases."], "structure": {"cell": {"a": 4.879, "b": 11.067, "c": 4.914}, "sites": [["Co", "4a", 0, 0, 0.25], ["Ni", "4b", 0.5, 0, 0.25], ["Ni", "8j", 0.2489, 0.319, 0], ["P", "8j", 0.2394, 0.1262, 0]], "relaxed_in": "r²SCAN", "starting_structure": "a calculated one from the Alexandria database"}, "values": {"magnetic_order": "none", "kind_of_order_is_decided_in_this_method": true, "net_moment_μB_per_formula_unit": 0.0}, "ground_state": {"method": "r²SCAN", "program": "dft", "energy_above_hull_meV_per_atom": 58}, "notes_on_the_results": {"notes": ["No lower state came from starting with parallel or opposed spins."]}}